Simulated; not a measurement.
{"formula": "Ag2SO3", "space_group": "P2_1/c", "property": "band gap", "method": {"name": "HSE06, without phonons or spin–orbit coupling, but for the values that name the coupling", "program": "dft", "known_error": "In our tests on 80 compounds of Cu or Ag, HSE06 missed the measured gap by 0.35 eV on average, and was usually too narrow."}, "notes": ["HSE06's band edges were sought on its k-mesh, at points where the ground state's bands lie at or near their edges, and where its own levels pointed to a narrower gap. So a place that symmetry doesn't fix is usually taken from those bands, and is only rough.", "Coordinates of k are in the reciprocal axes of the conventional cell."], "values": {"band_gap_eV": 3.51, "gap_type": "indirect", "valence_top_at": "near k = (0.21, 0, −0.17)", "conduction_bottom_at": "near k = (0.19, 0.09, 0.02)", "least_direct_gap_eV": 3.54, "least_direct_gap_at": "near k = (0.18, 0, −0.08)", "band_gap_with_spin_orbit_eV": 3.49}, "measured": ["Measured: optical gap 3.31 eV (powder, UV-vis diffuse reflectance)."], "structure": {"cell": {"a": 4.603, "b": 8.01, "c": 10.276, "beta": 111.88}, "sites": [["Ag", "4e", 0.069, 0.0217, 0.2027], ["Ag", "4e", 0.3652, 0.1129, 0.5641], ["S", "4e", 0.313, 0.7076, 0.6201], ["O", "4e", 0.1644, 0.6238, 0.1281], ["O", "4e", 0.3086, 0.6944, 0.4721], ["O", "4e", 0.3462, 0.2196, 0.784]], "relaxed_in": "r²SCAN", "starting_structure": "a measured one from the Crystallography Open Database"}, "ground_state": {"method": "r²SCAN", "program": "dft", "energy_above_hull_meV_per_atom": 97, "band_gap_eV": 2.54, "magnetic_order": "none"}, "notes_on_the_results": {"notes": ["At their nearest, the two edges' k-points lie 0.14 Å⁻¹ apart.", "The gap with spin–orbit coupling is HSE06's, less the 0.02 eV that the coupling takes from the gap in r²SCAN on this structure."]}, "run_times": {"this_property": ["HSE06 single point with band energies (24 atoms, 45 k-points, bands at 10 k-points): 1.7 min on 16 vCPUs (Intel Xeon).", "r²SCAN+SOC single point with band energies (24 atoms, 36 k-points, with a search for the band edges over many further k-points): 25 s on 16 vCPUs (Intel Xeon).", "Together these used 33 vCPU-minutes.", "Of these, the runs added for a study of the band edges with spin–orbit coupling (methods run: r²SCAN+SOC) used 6.7 vCPU-minutes.", "A calculation may also rest on runs that weren't added for it."]}}